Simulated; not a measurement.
{"material": "TaSi₂ on CdTe(001)", "family": "semiconductors under one contact", "design": {"semiconductor": "CdTe", "face": "(001)", "contact": "TaSi2"}, "name": "TaSi₂ on CdTe(001)", "semiconductor": "CdTe", "semiconductor_face": "(001)", "contact": "TaSi2", "contact_structure": "CrSi₂ type", "contact_space_group": "P6_222", "spin": "none, so any magnetic order is left out", "terminating_element": null, "segregated_element": null, "method": "Periodic cells of alternating semiconductor and contact, each with two interfaces and its own orientation of the contact, which takes the strain. The learned potential PET-MAD chose each cell's endings and arrangement. Our DFT code then relaxed all but the semiconductor's middle in r²SCAN (PAW, 480 eV). A barrier joins r²SCAN's Fermi level to the bulk's HSE06 band edges through the electrostatic potential in that middle, with spin–orbit coupling in the valence edge. It and the interface energy are means of the cell's two interfaces. The interface energy is against the bulk semiconductor and the strained contact, whose strain energy is the learned potential's, at the chemical potentials given, which are in the middle of any range that is left free, and against the pure element for any added atoms. That with no reservoir has each cell at the potentials that favour it least, of those that the two crystals allow. A relaxation has settled once its forces are under 0.12 eV/Å and the next step promises under 0.03 eV, or once they are under 0.35 eV/Å and two steps have gained under 0.03 eV.", "check_against_measurements": {"summary": "The calculated electron barriers were compared with 84 published values, for cleanly laid metals and a few silicides on 16 semiconductors, and their difference between two semiconductors under one contact was 0.42 eV off (root mean square), or 0.38 eV without two partly finished cases. Diamond, SiC, GaN and ZnO were then set aside, as their barriers had been 0.6 to 1.2 eV off in separate checks of changing the contact, and on the other eleven it was 0.30 eV off, against 0.58 eV for predicting none, with barriers that were 0.16 eV too low on average, and nearly 0.4 eV on ZnS, ZnTe and CdTe. The difference between two contacts on one III–V crystal was worse than predicting none, and so was that between two nitrides or other such compounds on Si or Ge. On Ge, counting a later comparison, six of the seven contacts that were calculated under 0.35 eV measure 0.49 to 0.60. The ordered alloys, InAs, GaSb, AlSb, AlP, BP, BAs, BeTe, CdSe, the polar faces of CdS, compound contacts on any of these but Si and Ge, hole barriers, interface energies and the effect of changing the face are unchecked.", "properties": {"electron barrier": {"bar": "missed, with an error in a change of 0.42 eV, against a bar of 0.40 and 1.50 for predicting no change, once two partly finished cases are counted", "least_change_taken_as_resolved": "0.45 eV"}}, "failed": {"a barrier's change between two contacts on one III–V crystal": "an error in a change of 0.22 eV, against a bar of 0.40 and 0.17 for predicting no change", "a barrier's change between two nitrides or other such compounds on Si or Ge": "an error in a change of 0.36 eV, against a bar of 0.40 and 0.26 for predicting no change"}}, "notes": ["every interface is clean and at 0 K; the search lets the outer 3 to 4 Å of each crystal mix, which for a reactive metal can take up most or all of the contact, as that may be only 11 Å thick", "the search is short and can miss the lowest arrangement, and the barriers have no image lowering or band bending", "the k-mesh is shifted to leave out the zone's centre, so states at a band's very edge aren't sampled; a negative barrier means that the Fermi level lies in the band, and its size is rough", "VASP supplied the band edges' small steps from the k-mesh to the true extrema, and the spin–orbit shift"], "caution": "Some of these results are doubtful; see the notes after them.", "electron_barrier_eV": 0.54, "hole_barrier_eV": 0.7, "hse06_band_gap_eV": 1.24, "interface_energy_J_per_m2": 1.58, "interface_energy_with_no_reservoir_J_per_m2": 2.17, "values_are": "means over the cells", "cells_without_a_result": 0, "barrier_standard_error_eV": 0.13, "barrier_standard_error_is": "from the difference between a cell's two interfaces", "chemical_potentials_against_the_elements_eV": {"Cd": -0.57, "Te": -0.57, "Ta": -0.69, "Si": -0.35}, "cells": [{"contact_face": "(10-11)", "contact_strains_percent": [2.3, -5.4], "area_angstrom2": 107.6, "formula": "Cd35Si59Ta36Te42", "electron_barrier_eV": 0.45, "hole_barrier_eV": 0.79, "interface_energy_J_per_m2": 1.57, "rough_electron_barriers_at_the_semiconductors_upper_and_lower_faces_from_the_field_in_its_middle_eV": [0.67, 0.23], "k_mesh": [4, 4, 1], "largest_force_eV_per_angstrom": 0.109, "relaxation_settled": true, "thickest_mixed_layer_angstrom": 0.0, "contact_atoms": 95, "contact_atoms_over_3.6_angstrom_from_the_semiconductors": 64, "structure_from_the_learned_potential": {"lattice_angstrom": [[4.639, 9.278, 0.0], [-9.278, 4.639, 0.0], [-4.929, -3.288, 37.91]], "species": ["Si", "Si", "Si", "Si", "Si", "Si", "Si", "Si", "Si", "Si", "Si", "Si", "Ta", "Si", "Ta", "Si", "Ta", "Si", "Ta", "Ta", "Ta", "Ta", "Ta", "Ta", "Si", "Si", "Te", "Te", "Te", "Te", "Te", "Te", "Cd", "Cd", "Cd", "Cd", "Cd", "Te", "Te", "Te", "Te", "Te", "Cd", "Cd", "Cd", "Cd", "Cd", "Te", "Te", "Te", "Te", "Te", "Cd", "Cd", "Cd", "Cd", "Cd", "Te", "Te", "Te", "Te", "Te", "Cd", "Cd", "Cd", "Cd", "Cd", "Te", "Te", "Te", "Te", "Te", "Cd", "Cd", "Cd", "Cd", "Cd", "Te", "Te", "Te", "Te", "Te", "Cd", "Cd", "Cd", "Cd", "Cd", "Te", "Te", "Te", "Te", "Te", "Cd", "Cd", "Cd", "Cd", "Cd", "Te", "Te", "Te", "Te", "Te", "Te", "Si", "Ta", "Ta", "Si", "Ta", "Si", "Ta", "Ta", "Ta", "Si", "Si", "Si", "Ta", "Ta", "Ta", "Si", "Si", "Si", "Si", "Si", "Si", "Si", "Si", "Si", "Si", "Si", "Si", "Si", "Si", "Si", "Ta", "Ta", "Ta", "Ta", "Ta", "Ta", "Ta", "Ta", "Ta", "Si", "Si", "Si", "Si", "Si", "Si", "Si", "Si", "Si", "Si", "Si", "Si", "Si", "Si", "Si", "Si", "Si", "Si", "Ta", "Ta", "Ta", "Ta", "Ta", "Ta", "Ta", "Ta", "Ta", "Si", "Si", "Si"], "cartesian_positions_angstrom": [[-5.587, 5.468, -16.055], [2.157, 5.461, -16.034], [0.606, 10.133, -15.98], [-4.073, 9.843, -15.398], [-7.947, 5.978, -15.391], [-0.184, 5.963, -15.401], [-2.513, 5.147, -15.403], [3.638, 9.856, -15.349], [-1.721, 10.658, -15.33], [-4.12, 3.357, -14.74], [-5.611, 8.022, -14.712], [2.124, 8.028, -14.686], [-0.32, 8.49, -14.302], [-2.734, 7.896, -14.303], [-6.535, 3.978, -14.25], [-4.302, 12.466, -14.239], [1.243, 3.944, -14.209], [-1.085, 3.183, -14.004], [-4.261, 5.885, -13.749], [-5.828, 10.503, -13.672], [1.875, 10.632, -13.628], [-1.33, 5.854, -13.157], [-2.907, 10.385, -13.137], [0.308, 0.919, -13.103], [-6.618, 6.49, -13.053], [1.06, 6.462, -13.002], [-0.379, 10.07, -12.02], [-2.981, 3.91, -11.893], [-3.204, 7.622, -11.702], [-6.872, 8.649, -11.518], [-2.538, 12.972, -11.508], [2.919, 9.149, -11.426], [-4.784, 10.795, -10.917], [-0.087, 5.374, -10.556], [-4.863, 4.599, -9.735], [0.405, 9.266, -9.442], [0.071, 0.286, -9.224], [-4.707, 7.041, -8.386], [-4.631, 11.609, -8.197], [0.09, 2.808, -8.249], [-0.027, 6.892, -8.148], [-4.532, 2.36, -8.028], [2.313, 6.934, -6.514], [-2.09, 2.337, -6.517], [-2.527, 6.931, -6.596], [-2.273, 11.578, -6.501], [-6.884, 6.958, -6.594], [2.32, 9.278, -4.92], [-2.32, 4.639, -4.92], [-2.32, 9.278, -4.92], [-6.959, 4.639, -4.92], [-6.959, 9.278, -4.92], [-4.639, 9.278, -3.28], [0.0, 0.0, -3.28], [0.0, 4.639, -3.28], [0.0, 9.278, -3.28], [-4.639, 4.639, -3.28], [-4.639, 11.598, -1.64], [0.0, 2.32, -1.64], [0.0, 6.959, -1.64], [0.0, 11.598, -1.64], [-4.639, 6.959, -1.64], [-2.32, 6.959, 0.0], [-2.32, 11.598, 0.0], [-6.959, 6.959, 0.0], [2.32, 6.959, 0.0], [-2.32, 2.32, 0.0], [-2.32, 9.278, 1.64], [-6.959, 4.639, 1.64], [-6.959, 9.278, 1.64], [2.32, 9.278, 1.64], [-2.32, 4.639, 1.64], [0.0, 4.639, 3.28], [0.0, 9.278, 3.28], [-4.639, 4.639, 3.28], [-4.639, 9.278, 3.28], [0.0, 0.0, 3.28], [0.0, 6.959, 4.92], [0.0, 11.598, 4.92], [-4.639, 6.959, 4.92], [-4.639, 11.598, 4.92], [0.0, 2.32, 4.92], [-6.98, 7.069, 6.546], [2.301, 7.064, 6.537], [-2.31, 2.203, 6.577], [-2.293, 6.778, 6.554], [-2.287, 11.639, 6.548], [2.17, 9.242, 8.252], [-2.24, 4.524, 8.228], [-6.755, 4.73, 8.174], [-2.32, 9.219, 8.14], [1.911, 4.732, 8.236], [-4.597, 13.582, 9.38], [-4.848, 9.353, 9.328], [-4.486, 5.129, 9.896], [-0.058, 4.443, 10.451], [-1.606, 9.386, 10.874], [-3.777, 11.399, 11.231], [-0.482, 1.694, 11.389], [-2.016, 6.4, 11.396], [-5.862, 7.604, 11.51], [-4.346, 2.798, 11.577], [1.867, 7.759, 11.611], [1.209, 4.835, 13.043], [-4.19, 5.656, 13.083], [-5.743, 10.383, 13.104], [-6.524, 4.789, 13.101], [2.04, 10.298, 13.143], [-0.31, 9.456, 13.154], [-0.303, 3.003, 13.824], [-1.881, 7.664, 13.84], [-3.436, 12.294, 13.854], [-4.254, 8.31, 14.112], [-2.698, 3.645, 14.147], [3.466, 8.285, 14.236], [-6.624, 7.432, 14.283], [-5.087, 2.773, 14.306], [1.092, 7.415, 14.317], [-0.52, 5.511, 14.759], [-2.071, 10.164, 14.779], [-8.231, 5.517, 14.786], [-6.748, 9.906, 15.416], [-5.197, 5.259, 15.42], [-2.873, 6.0, 15.428], [-1.305, 1.37, 15.451], [-4.424, 10.64, 15.446], [1.008, 9.908, 15.46], [1.001, 3.443, 16.13], [-0.557, 8.087, 16.146], [-6.735, 3.445, 16.144], [-3.806, 3.272, 16.539], [2.378, 7.909, 16.559], [-5.356, 7.912, 16.528], [-4.501, 13.247, 16.644], [-2.967, 8.604, 16.638], [-1.412, 3.966, 16.634], [-0.715, 10.62, 17.245], [0.829, 5.978, 17.232], [-6.894, 5.984, 17.243], [2.287, 10.368, 17.803], [-5.455, 10.374, 17.792], [-3.904, 5.734, 17.792], [-0.0, 1.938, 17.865], [-3.101, 11.207, 17.859], [-1.554, 6.568, 17.862], [0.693, 8.489, 18.374], [-7.039, 8.494, 18.355], [-5.486, 3.852, 18.366], [3.734, 8.215, 18.978], [-3.994, 8.224, 18.98], [-2.45, 3.574, 18.969], [-7.847, 4.346, 18.994], [-1.664, 8.985, 19.0], [-0.121, 4.35, 18.997], [0.616, 11.033, 19.632], [2.153, 6.406, 19.618], [-5.561, 6.416, 19.625], [-1.086, 1.584, 20.12], [-4.187, 10.853, 20.109], [-2.646, 6.23, 20.134], [-1.792, 11.573, 20.164], [-0.254, 6.936, 20.181], [-7.97, 6.956, 20.182], [2.006, 8.949, 20.763], [-5.735, 8.947, 20.752], [-4.168, 4.313, 20.756], [-4.282, 13.321, 21.322], [-2.716, 8.682, 21.331], [-1.196, 4.054, 21.324], [-6.57, 4.926, 21.358], [-0.386, 9.538, 21.451], [1.15, 4.921, 21.414]]}, "structure_relaxed_in_r2scan": {"lattice_angstrom": [[4.639, 9.278, 0.0], [-9.278, 4.639, 0.0], [-4.905, -3.314, 38.01]], "species": ["Si", "Si", "Si", "Si", "Si", "Si", "Si", "Si", "Si", "Si", "Si", "Si", "Ta", "Si", "Ta", "Si", "Ta", "Si", "Ta", "Ta", "Ta", "Ta", "Ta", "Ta", "Si", "Si", "Te", "Te", "Te", "Te", "Te", "Te", "Cd", "Cd", "Cd", "Cd", "Cd", "Te", "Te", "Te", "Te", "Te", "Cd", "Cd", "Cd", "Cd", "Cd", "Te", "Te", "Te", "Te", "Te", "Cd", "Cd", "Cd", "Cd", "Cd", "Te", "Te", "Te", "Te", "Te", "Cd", "Cd", "Cd", "Cd", "Cd", "Te", "Te", "Te", "Te", "Te", "Cd", "Cd", "Cd", "Cd", "Cd", "Te", "Te", "Te", "Te", "Te", "Cd", "Cd", "Cd", "Cd", "Cd", "Te", "Te", "Te", "Te", "Te", "Cd", "Cd", "Cd", "Cd", "Cd", "Te", "Te", "Te", "Te", "Te", "Te", "Si", "Ta", "Ta", "Si", "Ta", "Si", "Ta", "Ta", "Ta", "Si", "Si", "Si", "Ta", "Ta", "Ta", "Si", "Si", "Si", "Si", "Si", "Si", "Si", "Si", "Si", "Si", "Si", "Si", "Si", "Si", "Si", "Ta", "Ta", "Ta", "Ta", "Ta", "Ta", "Ta", "Ta", "Ta", "Si", "Si", "Si", "Si", "Si", "Si", "Si", "Si", "Si", "Si", "Si", "Si", "Si", "Si", "Si", "Si", "Si", "Si", "Ta", "Ta", "Ta", "Ta", "Ta", "Ta", "Ta", "Ta", "Ta", "Si", "Si", "Si"], "cartesian_positions_angstrom": [[-5.616, 5.45, -16.095], [2.131, 5.479, -16.065], [0.56, 10.12, -16.057], [-4.077, 9.848, -15.392], [-7.946, 5.96, -15.421], [-0.195, 5.95, -15.454], [-2.541, 5.151, -15.438], [3.628, 9.86, -15.364], [-1.725, 10.684, -15.342], [-4.176, 3.36, -14.799], [-5.639, 8.045, -14.791], [2.147, 8.035, -14.716], [-0.32, 8.485, -14.305], [-2.758, 7.931, -14.311], [-6.576, 3.996, -14.207], [-4.391, 12.515, -14.256], [1.235, 3.946, -14.212], [-1.128, 3.211, -14.145], [-4.252, 5.877, -13.772], [-5.854, 10.507, -13.697], [1.839, 10.628, -13.692], [-1.342, 5.896, -13.203], [-2.908, 10.436, -13.143], [0.299, 0.974, -13.131], [-6.605, 6.515, -13.09], [1.051, 6.469, -13.039], [-0.416, 10.076, -12.026], [-2.942, 3.915, -11.942], [-3.238, 7.649, -11.725], [-6.87, 8.648, -11.504], [-2.556, 13.049, -11.456], [2.913, 9.282, -11.402], [-4.87, 10.929, -10.972], [-0.156, 5.396, -10.603], [-4.854, 4.651, -9.803], [0.298, 9.24, -9.452], [0.053, 0.245, -9.153], [-4.702, 7.05, -8.361], [-4.632, 11.55, -8.191], [0.078, 2.788, -8.243], [-0.027, 6.851, -8.149], [-4.535, 2.383, -8.08], [2.32, 6.942, -6.521], [-2.118, 2.335, -6.53], [-2.526, 6.933, -6.591], [-2.254, 11.587, -6.516], [-6.897, 6.959, -6.594], [2.32, 9.278, -4.92], [-2.32, 4.639, -4.92], [-2.32, 9.278, -4.92], [-6.959, 4.639, -4.92], [-6.959, 9.278, -4.92], [-4.639, 9.278, -3.28], [0.0, 0.0, -3.28], [0.0, 4.639, -3.28], [0.0, 9.278, -3.28], [-4.639, 4.639, -3.28], [-4.639, 11.598, -1.64], [0.0, 2.32, -1.64], [0.0, 6.959, -1.64], [0.0, 11.598, -1.64], [-4.639, 6.959, -1.64], [-2.32, 6.959, 0.0], [-2.32, 11.598, 0.0], [-6.959, 6.959, 0.0], [2.32, 6.959, 0.0], [-2.32, 2.32, 0.0], [-2.32, 9.278, 1.64], [-6.959, 4.639, 1.64], [-6.959, 9.278, 1.64], [2.32, 9.278, 1.64], [-2.32, 4.639, 1.64], [0.0, 4.639, 3.28], [0.0, 9.278, 3.28], [-4.639, 4.639, 3.28], [-4.639, 9.278, 3.28], [0.0, 0.0, 3.28], [0.0, 6.959, 4.92], [0.0, 11.598, 4.92], [-4.639, 6.959, 4.92], [-4.639, 11.598, 4.92], [0.0, 2.32, 4.92], [-6.978, 7.057, 6.566], [2.305, 7.069, 6.541], [-2.311, 2.237, 6.577], [-2.306, 6.802, 6.566], [-2.294, 11.663, 6.563], [2.145, 9.263, 8.22], [-2.212, 4.543, 8.213], [-6.762, 4.73, 8.2], [-2.325, 9.246, 8.142], [1.942, 4.746, 8.217], [-4.633, 13.675, 9.394], [-4.833, 9.388, 9.369], [-4.457, 4.962, 9.968], [0.012, 4.588, 10.497], [-1.627, 9.392, 10.916], [-3.835, 11.493, 11.243], [-0.549, 1.84, 11.334], [-2.087, 6.463, 11.355], [-5.818, 7.62, 11.47], [-4.457, 2.542, 11.544], [1.841, 7.802, 11.605], [1.222, 4.801, 13.058], [-4.202, 5.744, 13.142], [-5.741, 10.412, 13.141], [-6.483, 4.755, 13.155], [2.091, 10.31, 13.177], [-0.262, 9.411, 13.219], [-0.292, 2.963, 13.838], [-1.855, 7.614, 13.854], [-3.408, 12.263, 13.886], [-4.23, 8.359, 14.162], [-2.682, 3.702, 14.167], [3.496, 8.306, 14.283], [-6.623, 7.428, 14.239], [-5.075, 2.761, 14.294], [1.099, 7.407, 14.302], [-0.527, 5.478, 14.781], [-2.084, 10.134, 14.799], [-8.236, 5.494, 14.832], [-6.74, 9.888, 15.427], [-5.19, 5.242, 15.444], [-2.865, 5.973, 15.465], [-1.293, 1.357, 15.49], [-4.42, 10.614, 15.478], [1.029, 9.891, 15.472], [1.038, 3.43, 16.168], [-0.515, 8.078, 16.189], [-6.698, 3.431, 16.188], [-3.805, 3.263, 16.54], [2.368, 7.896, 16.566], [-5.365, 7.894, 16.523], [-4.491, 13.201, 16.692], [-2.952, 8.566, 16.675], [-1.394, 3.924, 16.68], [-0.69, 10.584, 17.286], [0.85, 5.938, 17.272], [-6.881, 5.935, 17.287], [2.291, 10.362, 17.84], [-5.457, 10.363, 17.831], [-3.9, 5.724, 17.827], [0.015, 1.951, 17.919], [-3.087, 11.205, 17.903], [-1.536, 6.576, 17.909], [0.702, 8.461, 18.407], [-7.031, 8.457, 18.389], [-5.475, 3.82, 18.402], [3.743, 8.194, 19.033], [-3.982, 8.194, 19.027], [-2.439, 3.555, 19.023], [-7.839, 4.304, 19.037], [-1.657, 8.954, 19.041], [-0.11, 4.327, 19.028], [0.632, 11.015, 19.686], [2.158, 6.38, 19.67], [-5.563, 6.382, 19.663], [-1.1, 1.588, 20.158], [-4.196, 10.848, 20.151], [-2.65, 6.224, 20.158], [-1.781, 11.548, 20.227], [-0.245, 6.932, 20.252], [-7.969, 6.951, 20.258], [2.015, 8.92, 20.822], [-5.733, 8.909, 20.766], [-4.153, 4.278, 20.813], [-4.266, 13.29, 21.39], [-2.717, 8.655, 21.4], [-1.17, 4.041, 21.353], [-6.55, 4.921, 21.431], [-0.371, 9.534, 21.505], [1.172, 4.919, 21.513]]}}, {"contact_face": "(10-11)", "contact_strains_percent": [2.3, -5.4], "area_angstrom2": 107.6, "formula": "Cd35Si60Ta36Te41", "electron_barrier_eV": 0.63, "hole_barrier_eV": 0.61, "interface_energy_J_per_m2": 1.58, "rough_electron_barriers_at_the_semiconductors_upper_and_lower_faces_from_the_field_in_its_middle_eV": [0.78, 0.48], "k_mesh": [4, 4, 1], "largest_force_eV_per_angstrom": 0.057, "relaxation_settled": true, "thickest_mixed_layer_angstrom": 0.0, "contact_atoms": 96, "contact_atoms_over_3.6_angstrom_from_the_semiconductors": 65, "structure_from_the_learned_potential": {"lattice_angstrom": [[4.639, 9.278, 0.0], [-9.278, 4.639, 0.0], [3.531, 1.82, 37.883]], "species": ["Si", "Si", "Si", "Si", "Si", "Si", "Si", "Si", "Si", "Si", "Si", "Si", "Ta", "Ta", "Ta", "Si", "Si", "Si", "Ta", "Ta", "Ta", "Ta", "Ta", "Ta", "Si", "Si", "Si", "Te", "Te", "Te", "Te", "Te", "Cd", "Cd", "Cd", "Cd", "Cd", "Te", "Te", "Te", "Te", "Te", "Cd", "Cd", "Cd", "Cd", "Cd", "Te", "Te", "Te", "Te", "Te", "Cd", "Cd", "Cd", "Cd", "Cd", "Te", "Te", "Te", "Te", "Te", "Cd", "Cd", "Cd", "Cd", "Cd", "Te", "Te", "Te", "Te", "Te", "Cd", "Cd", "Cd", "Cd", "Cd", "Te", "Te", "Te", "Te", "Te", "Cd", "Cd", "Cd", "Cd", "Cd", "Te", "Te", "Te", "Te", "Te", "Cd", "Cd", "Cd", "Te", "Cd", "Cd", "Te", "Te", "Te", "Te", "Te", "Si", "Si", "Ta", "Si", "Ta", "Ta", "Ta", "Ta", "Ta", "Si", "Ta", "Si", "Si", "Ta", "Ta", "Si", "Si", "Si", "Si", "Si", "Si", "Si", "Si", "Si", "Si", "Si", "Si", "Si", "Si", "Si", "Ta", "Ta", "Ta", "Ta", "Ta", "Ta", "Ta", "Ta", "Ta", "Si", "Si", "Si", "Si", "Si", "Si", "Si", "Si", "Si", "Si", "Si", "Si", "Si", "Si", "Si", "Si", "Si", "Si", "Ta", "Ta", "Ta", "Ta", "Ta", "Ta", "Ta", "Ta", "Ta", "Si", "Si", "Si"], "cartesian_positions_angstrom": [[1.484, 7.857, -15.903], [-3.16, 6.31, -15.891], [-7.784, 4.755, -15.882], [-2.867, 1.655, -15.232], [-3.668, 3.966, -15.221], [-7.528, 7.853, -15.211], [-3.69, 11.709, -15.207], [-2.895, 9.394, -15.21], [0.944, 5.531, -15.202], [-5.714, 6.256, -14.583], [-1.088, 7.809, -14.554], [3.575, 9.382, -14.512], [-1.64, 5.379, -14.067], [3.01, 6.95, -14.061], [-6.268, 3.822, -14.04], [-5.531, 9.178, -13.993], [-0.901, 10.704, -13.984], [-0.872, 2.974, -13.88], [1.036, 9.153, -13.616], [-8.212, 6.075, -13.577], [-3.615, 7.612, -13.578], [-3.391, 2.875, -12.951], [-3.488, 10.64, -12.94], [1.26, 4.478, -12.909], [-4.179, 5.273, -12.889], [0.469, 6.851, -12.851], [-4.035, 13.05, -12.724], [-6.763, 7.042, -11.431], [-1.868, 4.652, -11.32], [-6.167, 10.795, -11.332], [-2.439, 8.702, -11.208], [1.985, 10.07, -11.188], [-1.313, 12.17, -11.131], [-9.15, 4.868, -10.266], [0.597, 4.376, -9.886], [-0.036, 9.059, -9.458], [-4.43, 9.327, -9.208], [-0.206, 11.684, -8.38], [0.047, 2.192, -8.16], [-4.546, 11.902, -8.175], [0.096, 6.666, -8.121], [-4.62, 6.753, -8.245], [2.428, 6.97, -6.532], [-2.41, 2.34, -6.637], [-2.378, 6.945, -6.574], [-2.294, 11.609, -6.493], [-6.831, 6.95, -6.546], [2.32, 9.278, -4.92], [-2.32, 4.639, -4.92], [-2.32, 9.278, -4.92], [-6.959, 4.639, -4.92], [-6.959, 9.278, -4.92], [-4.639, 9.278, -3.28], [0.0, 0.0, -3.28], [0.0, 4.639, -3.28], [0.0, 9.278, -3.28], [-4.639, 4.639, -3.28], [-4.639, 11.598, -1.64], [0.0, 2.32, -1.64], [0.0, 6.959, -1.64], [0.0, 11.598, -1.64], [-4.639, 6.959, -1.64], [-2.32, 6.959, 0.0], [-2.32, 11.598, 0.0], [-6.959, 6.959, 0.0], [2.32, 6.959, 0.0], [-2.32, 2.32, 0.0], [-2.32, 9.278, 1.64], [-6.959, 4.639, 1.64], [-6.959, 9.278, 1.64], [2.32, 9.278, 1.64], [-2.32, 4.639, 1.64], [0.0, 4.639, 3.28], [0.0, 9.278, 3.28], [-4.639, 4.639, 3.28], [-4.639, 9.278, 3.28], [0.0, 0.0, 3.28], [0.0, 6.959, 4.92], [0.0, 11.598, 4.92], [-4.639, 6.959, 4.92], [-4.639, 11.598, 4.92], [0.0, 2.32, 4.92], [-6.926, 6.969, 6.616], [2.341, 6.927, 6.496], [-2.312, 2.527, 6.492], [-2.312, 6.944, 6.618], [-2.307, 11.428, 6.566], [2.205, 9.34, 7.956], [-2.7, 4.645, 8.266], [-2.603, 9.232, 8.276], [-6.977, 4.562, 8.21], [2.338, 4.707, 8.288], [-0.221, 4.848, 9.366], [-0.146, 0.529, 9.416], [-0.172, 9.414, 9.491], [-4.347, 6.758, 10.752], [-6.218, 4.694, 10.992], [-6.19, 8.908, 11.064], [0.582, 2.57, 11.379], [-0.486, 6.677, 11.66], [1.062, 10.617, 11.686], [3.99, 8.003, 11.689], [-2.699, 9.42, 12.244], [2.428, 5.898, 13.201], [-2.322, 4.353, 13.218], [-3.019, 6.759, 13.247], [-2.201, 12.303, 13.247], [1.532, 8.251, 13.268], [-7.959, 5.187, 13.307], [-5.016, 9.037, 13.923], [-0.538, 10.598, 13.958], [-0.472, 2.848, 13.969], [-5.708, 6.644, 14.148], [-0.204, 5.798, 14.393], [3.504, 9.749, 14.4], [-1.022, 8.168, 14.449], [-4.851, 12.041, 14.451], [-4.843, 4.305, 14.476], [1.718, 4.171, 14.88], [-2.975, 2.668, 14.923], [-2.983, 10.429, 14.994], [1.18, 9.601, 15.557], [-2.689, 5.701, 15.572], [1.937, 7.262, 15.578], [-7.346, 4.197, 15.587], [-3.442, 8.028, 15.592], [-8.091, 6.509, 15.6], [-5.525, 10.354, 16.249], [-0.861, 4.174, 16.267], [-0.89, 11.915, 16.276], [3.922, 8.654, 16.7], [-5.35, 5.564, 16.667], [-0.687, 7.087, 16.694], [-6.032, 7.946, 16.768], [-1.409, 9.489, 16.779], [-1.424, 1.772, 16.781], [-3.429, 11.755, 17.395], [-3.424, 4.012, 17.375], [1.228, 5.549, 17.368], [-7.813, 5.465, 17.946], [-3.163, 7.013, 17.936], [1.466, 8.557, 17.927], [0.63, 3.176, 18.002], [-4.021, 9.366, 17.997], [0.626, 10.91, 18.0], [-5.928, 3.878, 18.503], [-1.291, 5.413, 18.498], [3.346, 6.96, 18.497], [-5.651, 6.918, 19.107], [-1.012, 8.466, 19.115], [-1.012, 0.739, 19.114], [-6.427, 9.244, 19.139], [-1.792, 10.797, 19.138], [-1.79, 3.066, 19.14], [-3.842, 13.074, 19.767], [-3.839, 5.343, 19.761], [0.806, 6.885, 19.756], [0.987, 2.099, 20.253], [-3.658, 8.278, 20.252], [0.979, 9.83, 20.249], [-4.388, 10.666, 20.32], [-4.388, 2.938, 20.32], [0.253, 4.482, 20.306], [-6.385, 5.193, 20.887], [-1.749, 6.73, 20.875], [2.886, 8.284, 20.869], [-6.119, 8.191, 21.473], [-1.492, 9.738, 21.466], [-1.498, 2.004, 21.47], [2.285, 5.886, 21.58], [-2.366, 12.079, 21.571], [-2.365, 4.347, 21.575]]}, "structure_relaxed_in_r2scan": {"lattice_angstrom": [[4.639, 9.278, 0.0], [-9.278, 4.639, 0.0], [3.556, 1.9, 37.965]], "species": ["Si", "Si", "Si", "Si", "Si", "Si", "Si", "Si", "Si", "Si", "Si", "Si", "Ta", "Ta", "Ta", "Si", "Si", "Si", "Ta", "Ta", "Ta", "Ta", "Ta", "Ta", "Si", "Si", "Si", "Te", "Te", "Te", "Te", "Te", "Cd", "Cd", "Cd", "Cd", "Cd", "Te", "Te", "Te", "Te", "Te", "Cd", "Cd", "Cd", "Cd", "Cd", "Te", "Te", "Te", "Te", "Te", "Cd", "Cd", "Cd", "Cd", "Cd", "Te", "Te", "Te", "Te", "Te", "Cd", "Cd", "Cd", "Cd", "Cd", "Te", "Te", "Te", "Te", "Te", "Cd", "Cd", "Cd", "Cd", "Cd", "Te", "Te", "Te", "Te", "Te", "Cd", "Cd", "Cd", "Cd", "Cd", "Te", "Te", "Te", "Te", "Te", "Cd", "Cd", "Cd", "Te", "Cd", "Cd", "Te", "Te", "Te", "Te", "Te", "Si", "Si", "Ta", "Si", "Ta", "Ta", "Ta", "Ta", "Ta", "Si", "Ta", "Si", "Si", "Ta", "Ta", "Si", "Si", "Si", "Si", "Si", "Si", "Si", "Si", "Si", "Si", "Si", "Si", "Si", "Si", "Si", "Ta", "Ta", "Ta", "Ta", "Ta", "Ta", "Ta", "Ta", "Ta", "Si", "Si", "Si", "Si", "Si", "Si", "Si", "Si", "Si", "Si", "Si", "Si", "Si", "Si", "Si", "Si", "Si", "Si", "Ta", "Ta", "Ta", "Ta", "Ta", "Ta", "Ta", "Ta", "Ta", "Si", "Si", "Si"], "cartesian_positions_angstrom": [[1.54, 7.775, -15.935], [-3.11, 6.235, -15.939], [-7.737, 4.681, -15.93], [-2.836, 1.617, -15.271], [-3.62, 3.916, -15.258], [-7.506, 7.834, -15.249], [-3.642, 11.668, -15.23], [-2.858, 9.35, -15.211], [0.972, 5.495, -15.215], [-5.705, 6.15, -14.649], [-1.092, 7.774, -14.616], [3.597, 9.343, -14.553], [-1.633, 5.341, -14.022], [3.04, 6.885, -13.994], [-6.238, 3.746, -14.045], [-5.531, 9.128, -14.012], [-0.906, 10.61, -13.994], [-0.896, 2.863, -13.935], [1.075, 9.122, -13.668], [-8.136, 6.046, -13.638], [-3.618, 7.542, -13.579], [-3.358, 2.79, -12.985], [-3.369, 10.615, -12.953], [1.126, 4.414, -12.941], [-4.164, 5.179, -12.988], [0.528, 6.848, -12.928], [-3.994, 13.036, -12.743], [-6.305, 7.191, -11.856], [-1.709, 4.494, -11.328], [-6.477, 10.777, -11.18], [-2.47, 8.629, -11.198], [1.774, 9.994, -11.167], [-1.35, 12.048, -11.068], [-9.282, 4.869, -10.394], [0.674, 4.476, -9.789], [-0.163, 9.125, -9.275], [-4.55, 9.371, -9.341], [-0.184, 11.77, -8.303], [0.122, 2.176, -8.263], [-4.572, 11.928, -8.2], [0.012, 6.699, -8.025], [-4.68, 6.798, -8.303], [2.418, 6.97, -6.536], [-2.318, 2.336, -6.648], [-2.498, 6.95, -6.558], [-2.335, 11.609, -6.502], [-6.827, 6.945, -6.539], [2.32, 9.278, -4.92], [-2.32, 4.639, -4.92], [-2.32, 9.278, -4.92], [-6.959, 4.639, -4.92], [-6.959, 9.278, -4.92], [-4.639, 9.278, -3.28], [0.0, 0.0, -3.28], [0.0, 4.639, -3.28], [0.0, 9.278, -3.28], [-4.639, 4.639, -3.28], [-4.639, 11.598, -1.64], [0.0, 2.32, -1.64], [0.0, 6.959, -1.64], [0.0, 11.598, -1.64], [-4.639, 6.959, -1.64], [-2.32, 6.959, 0.0], [-2.32, 11.598, 0.0], [-6.959, 6.959, 0.0], [2.32, 6.959, 0.0], [-2.32, 2.32, 0.0], [-2.32, 9.278, 1.64], [-6.959, 4.639, 1.64], [-6.959, 9.278, 1.64], [2.32, 9.278, 1.64], [-2.32, 4.639, 1.64], [0.0, 4.639, 3.28], [0.0, 9.278, 3.28], [-4.639, 4.639, 3.28], [-4.639, 9.278, 3.28], [0.0, 0.0, 3.28], [0.0, 6.959, 4.92], [0.0, 11.598, 4.92], [-4.639, 6.959, 4.92], [-4.639, 11.598, 4.92], [0.0, 2.32, 4.92], [-6.938, 6.996, 6.614], [2.336, 6.871, 6.515], [-2.307, 2.486, 6.496], [-2.313, 6.915, 6.635], [-2.306, 11.397, 6.563], [2.097, 9.298, 7.938], [-2.664, 4.595, 8.256], [-2.646, 9.22, 8.278], [-7.031, 4.558, 8.152], [2.385, 4.675, 8.342], [-0.19, 4.846, 9.369], [-0.223, 0.362, 9.384], [-0.242, 9.343, 9.569], [-4.382, 6.724, 10.782], [-6.327, 4.691, 10.924], [-6.224, 8.849, 11.203], [0.478, 2.473, 11.374], [-0.506, 6.701, 11.598], [1.043, 10.636, 11.688], [3.859, 7.888, 11.605], [-2.717, 9.406, 12.36], [2.474, 5.902, 13.238], [-2.262, 4.364, 13.305], [-3.05, 6.731, 13.277], [-2.136, 12.337, 13.253], [1.533, 8.279, 13.299], [-7.907, 5.21, 13.344], [-4.98, 9.076, 14.042], [-0.47, 10.649, 14.007], [-0.371, 2.884, 13.99], [-5.742, 6.678, 14.126], [-0.175, 5.852, 14.36], [3.494, 9.802, 14.399], [-1.006, 8.214, 14.435], [-4.816, 12.075, 14.378], [-4.776, 4.336, 14.488], [1.732, 4.232, 14.973], [-2.906, 2.679, 14.961], [-2.94, 10.487, 15.02], [1.23, 9.626, 15.583], [-2.63, 5.744, 15.61], [1.993, 7.311, 15.584], [-7.281, 4.226, 15.614], [-3.379, 8.049, 15.63], [-8.006, 6.546, 15.614], [-5.46, 10.448, 16.307], [-0.824, 4.235, 16.294], [-0.847, 11.979, 16.336], [3.973, 8.678, 16.681], [-5.322, 5.592, 16.686], [-0.633, 7.11, 16.699], [-5.944, 8.009, 16.797], [-1.332, 9.532, 16.806], [-1.328, 1.816, 16.823], [-3.35, 11.809, 17.448], [-3.362, 4.054, 17.402], [1.307, 5.603, 17.406], [-7.765, 5.495, 17.969], [-3.1, 7.05, 17.98], [1.515, 8.592, 17.952], [0.658, 3.22, 18.041], [-3.971, 9.412, 18.045], [0.659, 10.948, 18.057], [-5.856, 3.927, 18.545], [-1.224, 5.446, 18.525], [3.41, 7.013, 18.542], [-5.584, 6.966, 19.159], [-0.946, 8.512, 19.17], [-0.952, 0.776, 19.165], [-6.351, 9.29, 19.17], [-1.72, 10.838, 19.186], [-1.727, 3.1, 19.168], [-3.774, 13.116, 19.81], [-3.778, 5.37, 19.801], [0.876, 6.922, 19.8], [1.026, 2.113, 20.283], [-3.612, 8.298, 20.289], [1.026, 9.85, 20.288], [-4.328, 10.709, 20.375], [-4.343, 2.969, 20.387], [0.303, 4.521, 20.358], [-6.308, 5.238, 20.936], [-1.671, 6.755, 20.906], [2.96, 8.323, 20.925], [-6.031, 8.238, 21.53], [-1.417, 9.783, 21.556], [-1.409, 2.039, 21.507], [2.32, 5.93, 21.658], [-2.311, 12.14, 21.653], [-2.321, 4.369, 21.647]]}}], "notes_on_the_results": {"notes": ["in cells 1 and 2 the two interfaces together are rich in the semiconductor's anions, as the search could choose among a face's endings and add atoms; a real contact with fewer to draw on could have another barrier", "the search could add or remove atoms at the chemical potentials given, as if from a reservoir, and the interface energy includes what that gained; had the two crystals been their only source, with pure elements left over, the same cells would give 2.17 J/m², or less if those elements reacted in turn", "the calculated gap is 0.2 to 0.4 eV narrower than the measured one"]}, "run_times": ["structure search with the learned potential PET-MAD, 2 runs (172 atoms): 1,568 to 1,655 s each on 16 vCPUs (AMD EPYC).", "r²SCAN relaxation in our DFT code, 2 runs (172 atoms): 698 to 1,036 s each on 16 vCPUs (AMD EPYC).", "r²SCAN single point in our DFT code (172 atoms): 1,094 s on 60 vCPUs (Intel Xeon).", "r²SCAN single point in our DFT code (172 atoms): 315 s on 60 vCPUs (Intel Xeon)."]}